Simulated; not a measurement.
{"formula": "NdSe", "space_group": "Fm-3m", "property": "Bader charges", "method": {"name": "r²SCAN+rVV10, with Bader's analysis of the density", "program": "our DFT code", "known_error": "In our tests on ten compounds of lanthanides with 4f in the core, our DFT code's charge on the lanthanide was 0.03 to 0.08 e higher than VASP's, and no other element's differed by more."}, "notes": ["A Bader charge is not an oxidation state: in a salt it's usually smaller, and in an alloy it also counts how the atoms share the space.", "Our own script averages the atoms' charges, and gives any maximum of the density on a bond between two like atoms of a non-metal or metalloid to those atoms.", "Electrons between the atoms, as in an electride, count as an atom's unless the density has a maximum there.", "The remaining notes are on the crystal's structure and ground state.", "Nd is calculated as trivalent, with its 4f electrons held in the core, so their moment and levels are left out. Its PAW file is pslibrary's, regenerated with an added f projector that was set by agreement with VASP."], "structure": {"cell": {"a": 5.945}, "sites": [["Nd", "4a", 0, 0, 0], ["Se", "4b", 0.5, 0.5, 0.5]], "relaxed_in": "r²SCAN+rVV10", "starting_structure": "a measured one from the Crystallography Open Database"}, "values": {"mean_charges_e": {"Nd": 1.56, "Se": -1.56}, "mean_basin_volumes_Å3": {"Nd": 21.0, "Se": 31.5}}, "ground_state": {"method": "r²SCAN+rVV10", "program": "our DFT code", "energy_above_hull_meV_per_atom": 0, "magnetic_order_without_4f_moments": "none"}, "run_times": {"this_property": ["Our DFT code, r²SCAN+rVV10 single point with Bader charges (2 atoms, 16×16×16 k-mesh): 5 s on 4 vCPUs (AMD EPYC)."]}}